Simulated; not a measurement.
{"formula": "CeYbPo3", "space_group": "Cmcm", "property": "band gap", "method": {"name": "HSE06, without phonons or spin–orbit coupling", "program": "dft", "known_error": "In our tests HSE06 left no gap in two magnets that are measured to have one of about 1 eV or more."}, "notes": ["The calculation keeps the crystal's symmetry, so it could miss a gap that needs orbitals or charges to order, or atoms to pair.", "The remaining notes are on the crystal's structure and ground state.", "Nearly all the compounds of Po from which the hull is built are copies of like elements' compounds, so a missing competing phase is likelier than usual.", "r²SCAN leaves the 4f electron of trivalent Ce at the Fermi level, which can make an insulator a metal. A partly filled 4f shell has several states in r²SCAN, and a calculation can end in one that is up to 0.1 eV per atom above the lowest. r²SCAN binds trivalent Yb too weakly, by about 0.6 eV for each Yb atom beyond its usual error, and divalent YbCl₂ by 0.4, in our tests against measurement. It also puts Yb's filled 4f levels too high, which narrows the gap of a compound of divalent Yb or closes it.", "r²SCAN+rVV10 can give a metal moments that are too large, or that the real one lacks, and can choose the wrong order."], "caution": "The crystal's structure or ground state is in some doubt; see the notes after the results.", "structure": {"cell": {"a": 4.408, "b": 14.545, "c": 10.986}, "sites": [["Ce", "4c", 0, 0.249, 0.25], ["Yb", "4a", 0, 0, 0], ["Po", "4c", 0, 0.911, 0.25], ["Po", "8f", 0, 0.3523, 0.5651]], "relaxed_in": "r²SCAN+rVV10", "starting_structure": "a guess, made by putting other elements into another crystal's structure, with its cell estimated from like compounds, by learned potentials and a fit to DFT's volumes"}, "values": {"band_gap_eV": 0.0}, "ground_state": {"method": "r²SCAN+rVV10", "program": "dft", "energy_above_hull_meV_per_atom": 63, "band_gap_eV": 0.0, "magnetic_order": "antiferromagnetic"}, "notes_on_the_results": {"notes": ["The remaining notes are on the crystal's structure and ground state.", "Two compounds that might be among its lowest competing phases, CeYb₂Po₄ (structure by analogy, space group I-42d, with 14 atoms in its primitive cell) and Ce₁₀Po₁₉ (structure by analogy, space group P4_2/n, with 58 atoms in its primitive cell), went uncalculated, so the energy above the hull may be too low.", "In its magnetic order, a distortion shifts atoms by up to 0.01 Å, which is averaged out in the structure that is given."]}, "run_times": {"this_property": ["HSE06 single point with band energies, with its SCF unconverged, 2 runs (20 atoms, 12 k-points, bands at 11 k-points, spin-polarised): 2.3 to 3.8 min each on 32 vCPUs (AMD EPYC).", "PBEsol+U single point, with its SCF unconverged (20 atoms, 4 k-points, spin-polarised): 17 min on 4 vCPUs (AMD EPYC).", "PBEsol+U single point (20 atoms, 4 k-points, spin-polarised): 3.3 min on 16 vCPUs (AMD EPYC).", "PBEsol+U single point (20 atoms, 4 k-points, spin-polarised): 47 s on 4 vCPUs (AMD EPYC).", "PBEsol+U search for the lowest filling of the orbitals (20 atoms, 4 k-points, spin-polarised, light settings): 4.0 min on 4 vCPUs (AMD EPYC).", "HSE06 single point with band energies (20 atoms, 12 k-points, bands at 11 k-points, spin-polarised): 3.8 h on 32 vCPUs (AMD EPYC).", "Together these used 127 vCPU-hours."]}}